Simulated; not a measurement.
{"formula": "La6UO12", "space_group": "R-3", "property": "Seebeck coefficient against doping and temperature", "of": {"carriers": "electrons"}, "method": {"name": "Boltzmann equation at a constant relaxation time, on r²SCAN's bands with spin–orbit coupling", "program": "The DFT code and BoltzTraP2 26.3.1", "known_error": "In our only tests with gaps over 1 eV in r²SCAN, on three oxides and TiCoSb, whose gaps reach 2.2 eV, it fell short of all 14 measured coefficients, typically by a third."}, "notes": ["BoltzTraP2 interpolated the bands from 40 k-points that symmetry leaves distinct, and misses further points near the edges by about 3 meV.", "Each mass is that of one parabolic band with as many electrons and the same conductivity or Seebeck coefficient.", "The values without an axis are for grains of all orientations side by side.", "While one sign of carrier conducts, the coefficient depends on how the relaxation time changes with energy, and not on its length. The second set of values has scattering in proportion to the density of states, which in doped crystals missed measurements by more, nearly always falling short, and sometimes had the wrong sign.", "The highest power factor is sought among the dopings of 10¹⁷ to 10²¹ per cm³ that give the coefficient the carriers' own sign, and leave the Fermi level within 0.5 eV of the gap.", "Doping only moves the Fermi level in the static crystal's bands, which is crude at 10²¹ per cm³. Phonon drag and polarons are left out, and whether the crystal can be so doped or so heated isn't calculated.", "The remaining notes are on the crystal's structure and ground state.", "Where empty 5f levels set the gap, that in r²SCAN can be far narrower than a hybrid functional's, and we haven't tested it against measurement.", "With spin–orbit coupling a gap in r²SCAN is usually too narrow, so it needn't be nearer the real one than the gap without."], "caution": "Some of these results are doubtful; see the notes after them.", "values": {"net_doping_per_cm3": [1e+18, 1e+19, 1e+20, 1e+21], "seebeck_coefficient_microvolt_per_K": {"300 K": [-746, -547, -348, -137], "600 K": [-751, -552, -352, -141], "900 K": [-752, -553, -354, -142]}, "seebeck_coefficient_with_scattering_by_density_of_states_microvolt_per_K": {"300 K": [-735, -536, -337, -129], "600 K": [-749, -550, -351, -140], "900 K": [-754, -555, -356, -145]}, "seebeck_coefficient_by_axis_microvolt_per_K": {"a": {"300 K": [-748, -549, -349, -138], "600 K": [-751, -553, -353, -141], "900 K": [-752, -554, -354, -142]}, "c": {"300 K": [-742, -543, -343, -132], "600 K": [-748, -550, -350, -138], "900 K": [-750, -552, -352, -140]}}, "conductivity_over_relaxation_time_1e18_per_ohm_m_s": {"300 K": [0.00015, 0.0015, 0.014, 0.12], "600 K": [7.1e-05, 0.00071, 0.007, 0.059], "900 K": [4.7e-05, 0.00047, 0.0046, 0.039]}, "conductivity_over_relaxation_time_by_axis_1e18_per_ohm_m_s": {"a": {"300 K": [0.00016, 0.0016, 0.016, 0.13], "600 K": [7.9e-05, 0.00079, 0.0078, 0.066], "900 K": [5.3e-05, 0.00052, 0.0052, 0.044]}, "c": {"300 K": [0.00011, 0.0011, 0.011, 0.092], "600 K": [5.4e-05, 0.00054, 0.0053, 0.045], "900 K": [3.6e-05, 0.00035, 0.0035, 0.029]}}, "fermi_level_above_the_conduction_band_bottom_eV": {"300 K": [-0.21, -0.15, -0.09, -0.02], "600 K": [-0.43, -0.31, -0.19, -0.06], "900 K": [-0.66, -0.48, -0.3, -0.11]}, "conductivity_mass_in_electron_masses": {"300 K": [190, 190, 200, 240], "600 K": [400, 400, 400, 480], "900 K": [600, 600, 610, 720]}, "seebeck_mass_in_electron_masses": {"300 K": [7.1, 7.1, 6.9, 5.4], "600 K": [3.7, 3.7, 3.6, 2.8], "900 K": [2.5, 2.5, 2.4, 1.9]}, "highest_power_factor_over_relaxation_time_1e10_W_per_m_K2_s": {"300 K": 0.27, "600 K": 0.14, "900 K": 0.094}, "doping_at_that_power_factor_per_cm3": {"300 K": 5e+20, "600 K": 5e+20, "900 K": 5e+20}, "seebeck_coefficient_at_that_power_factor_microvolt_per_K": {"300 K": -204, "600 K": -204, "900 K": -206}, "gap_of_these_bands_eV": 2.11}, "structure": {"cell": {"a": 10.479, "c": 9.994}, "sites": [["La", "18f", 0.0437, 0.2533, 0.6465], ["U", "3a", 0, 0, 0], ["O", "18f", 0.0351, 0.2255, 0.4025], ["O", "18f", 0.0404, 0.1892, 0.8934]], "relaxed_in": "r²SCAN", "starting_structure": "a calculated one from the Materials Project"}, "ground_state": {"method": "r²SCAN", "program": "dft", "energy_above_hull_meV_per_atom": 0, "magnetic_order": "none"}, "notes_on_the_results": {"notes": ["The electrons are so heavy that they may hop rather than move in bands, which the calculation assumes.", "The bands have a gap of 2.11 eV, against a gap of 2.22 eV without spin–orbit coupling. r²SCAN puts empty f bands too low and filled ones too high, so these results would be unreliable if the narrow f bands of La and U lay near a band edge, which this calculation doesn't tell.", "Within 0.3 eV of their bottom, the conduction bands have minima at the zone-boundary point k = (0, 1, 0.5) (one valley). Here k is in the reciprocal axes of the conventional cell. Valleys with a barrier of under 15 meV between them count as one.", "The electrons are so heavy that their band is probably the f band of U, so these values are unreliable."]}, "run_times": {"this_property": ["r²SCAN+SOC single point with band energies, 2 runs (19 atoms, 54 k-points): 16 s (bands at 30 k-points) and 37 s (bands at 50 k-points) on 16 vCPUs (AMD EPYC).", "BoltzTraP2, band interpolation and Boltzmann transport (19 atoms, 19 bands, 40 irreducible k-points): 5 s on 4 vCPUs (AMD EPYC).", "BoltzTraP2, band interpolation and search for valleys (19 atoms, 19 bands, 40 irreducible k-points): 2 s on 4 vCPUs (AMD EPYC).", "Together these used 15 vCPU-minutes."]}}